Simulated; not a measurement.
{"step": "SiH3N(C(CH3)(NCH3))(CH3)* → SiH2N(C(CH3)(NCH3))(CH3)* + H*", "face": "CoSi(100)", "about": "Part of a network of reactions for the thermal atomic layer deposition of CoSi on itself. The slab was cut from the crystal at rev-vdW-DF2's lattice (a = 4.419 Å), and is 7.5 Å thick, with its lowest 50% of atoms held and Co and Si outermost. In rev-vdW-DF2 it had the lowest surface energy, by only 1 to 3%, of 29 endings of 6 low-index faces that aren't polar, each in its smallest cell, at chemical potentials midway between those of the film's equilibria with its two neighbouring solids. In rev-vdW-DF2's tests of this slab with Cl, CO and an adatom, a finer k-mesh than the energies' moved an energy of adsorption by up to 0.008 eV (0.5%), a wider cell (where the site was the same) by 0.005 eV (0.3%), and more held layers by 0.01 eV (0.7%), where the percentages are of those energies' mean size. The clean slab has no moment in rev-vdW-DF2, but r²SCAN+rVV10 has a magnetic state that is 20 meV an atom lower, which isn't used.", "method": "Plane-wave PAW DFT in our DFT code. rev-vdW-DF2 made the structures and vibrations, from starts that learned potentials proposed, and r²SCAN+rVV10, optB88-vdW and RPBE are single points on those structures. optB88-vdW is close kin to rev-vdW-DF2, so their agreement shows little, and RPBE has no dispersion, so it binds large fragments too weakly. A star marks what is adsorbed. Each fragment is alone in its cell on a clean face, where a film that grows is crowded and rough. Energies are electronic, with no zero-point energy unless they say so. The slab is Co48Si48, with its lowest 48 atoms held, in a cell of 1.17 nm² by 25 Å, with a dipole correction. Its k-mesh is 2×2 shifted for structures and 3×3 for energies, which are extrapolated from a Gaussian smearing of 0.2 eV. Each energy had a search for lower electronic states. rev-vdW-DF2's also tested for a magnet, and the other methods have spin only where it found one. Wavenumbers are with the slab held still, so by the reduced mass the stretch of a bond to one of its atoms is too low, by up to about half where that atom is much the lighter. Reactants and products are each at their lowest found, and apart, from runs that aren't among those timed here. For a metal complex that any cycle doses, a whole silane, H2, O2, O3 and N2O, that is only among the forms in which it lands from the gas. Free molecules and solids were relaxed in rev-vdW-DF2 too, in cells and meshes of their own, and each method has one cutoff for them and the slab. Atoms count as bonded within 1.22 times the sum of their covalent radii plus 0.1 Å, and hollows of different stacking aren't told apart.", "search": "The learned potential PET-MAD began 18 scans and 40 guesses with the bonds half made, and refined the lowest, which it also tried at 24 other places. Another learned potential climbed from 32 copies of the lowest tops. DFT tried 2 of the lowest paths, and a lower one may exist. Moves between sites and conformers are taken to be faster than the step. One calculator jumped between all these structures, which is the likely cause of any warning on its trajectory's energy.", "known_errors": ["Against 15 barriers of small molecules on Ru, Rh, Ir and NiAl, derived from measurements (three are those of functionals that match molecular beams, one of them RPBE), the mean absolute error was 0.41 eV (46% of the mean size) in rev-vdW-DF2, 0.50 (55%) in r²SCAN+rVV10, 0.35 (39%) in optB88-vdW and 0.16 (18%) in RPBE. On average rev-vdW-DF2 put the 7 from the gas 0.56 eV (77%) too low, the 5 splittings on the surface 0.29 eV (31%) too low and the 3 recombinations 0.28 eV (22%) too high. In rev-vdW-DF2, 29 differences between them of over 0.2 eV (0.87 on average) were 58% off, and 86% had the right sign. So rev-vdW-DF2 missed our pass mark (0.2 eV and 25%, with differences under 50% off and 85% right in sign). RPBE met it. Trends between faces are barely tested. No measured case had a halogen, a precursor or a large ligand, or was on Mo or a silicide.", "A random 162 steps were searched again on PET-MAD alone, about three times as hard and from another seed. In rev-vdW-DF2 its top was over 0.1 eV lower (about 14% of a typical barrier) in 24, and that much higher in 11. Only 10 of the lower ones were converged saddles that lead to the products, and those were at most 0.5 eV lower.", "As a test of the program alone, VASP made r²SCAN+rVV10 single points on the same structures for 1099 steps of smaller fragments without spin. Its barriers differed from our DFT code's by a mean 0.004 eV (0.6% of their mean size), and by at most 0.03."], "outcome": "The top is a saddle that was converged on DFT's forces, with a negative curvature along its mode. DFT relaxations from its two sides gave the structures before and after it. Those could stop at 0.05 eV/Å, so either may be a shelf and no true minimum.", "top_above_the_reactants_eV": {"rev-vdW-DF2": 0.05, "r²SCAN+rVV10": 0.06, "optB88-vdW": 0.07, "RPBE": 0.06, "range": "0.02 eV, of values near zero (0.02 eV without RPBE)"}, "top_above_the_free_molecule_eV": {"rev-vdW-DF2": -2.68, "r²SCAN+rVV10": -3.01, "optB88-vdW": -2.58, "RPBE": -0.97, "range": "2.04 eV, 88% of their mean size (0.43 eV without RPBE)", "signs": "agree"}, "reaction_energy_eV": {"rev-vdW-DF2": -0.17, "r²SCAN+rVV10": -0.13, "optB88-vdW": -0.21, "RPBE": -0.19, "range": "0.08 eV, 46% of their mean size (0.08 eV without RPBE)", "signs": "agree"}, "rates": {"about": "By transition-state theory, at kT/h over the highest in free energy of the top and the two sides, with no tunnelling, diffusion or count of equivalent paths. Where two fragments meet, a constant is per site, and is to be multiplied by both coverages. The adsorbate's atoms vibrate harmonically on a rigid slab, with imaginary modes and those under 50 cm⁻¹ raised to that, which understates the entropy of what is loosely bound.", "°C": [200, 300, 400], "forward": {"rev-vdW-DF2_zero_point_change_to_the_top_eV": -0.06, "rev-vdW-DF2_prefactor_over_the_top_at_300_°C_per_s": "1.1e+13", "log10_rate_constant_per_s": {"rev-vdW-DF2": [13.0, 13.1, 13.1], "r²SCAN+rVV10": [13.0, 13.0, 13.1], "optB88-vdW": [12.8, 12.9, 13.0], "RPBE": [12.9, 13.0, 13.0], "range": [0.2, 0.2, 0.1], "range_without_RPBE": [0.2, 0.2, 0.1]}}, "backward": {"rev-vdW-DF2_zero_point_change_to_the_top_eV": -0.03, "rev-vdW-DF2_prefactor_over_the_top_at_300_°C_per_s": "1.0e+13", "log10_rate_constant_per_s": {"rev-vdW-DF2": [10.9, 11.3, 11.6], "r²SCAN+rVV10": [11.3, 11.6, 11.9], "optB88-vdW": [10.3, 10.9, 11.2], "RPBE": [10.6, 11.1, 11.4], "range": [1.0, 0.7, 0.7], "range_without_RPBE": [1.0, 0.7, 0.7]}}, "from_the_gas": {"about": "Of an ideal gas that is trapped at every collision, and then either leaves or takes this step, on 15 sites a nm².", "collisions_per_site_and_s_at_10_Pa": [7500.0, 6800.0, 6300.0], "log10_chance_per_collision": {"rev-vdW-DF2": [0.0, 0.0, 0.0], "r²SCAN+rVV10": [0.0, 0.0, 0.0], "optB88-vdW": [0.0, 0.0, 0.0], "RPBE": [0.0, 0.0, -0.4], "range": [0.0, 0.0, 0.4], "range_without_RPBE": [0.0, 0.0, 0.0]}}}, "in_rev-vdW-DF2": {"apart": {"SiH3N(C(CH3)(NCH3))(CH3)*": "N to 1 Co; N to 1 Si; Si to 1 Co and 1 Si; H to 1 Co", "SiH2N(C(CH3)(NCH3))(CH3)*": "N to 1 Co; N to 1 Si; Si to 1 Co and 1 Si", "H*": "H to 1 Co and 1 Si"}, "along_the_path": {"before": {"eV_against_the_top_on_the_structures_mesh": -0.05, "parting_Si16–H17_Å": 1.81, "bonded": "N to 1 Co; N to 1 Si; Si to 1 Co and 1 Si; H to 1 Co"}, "top": {"eV_against_the_top_on_the_structures_mesh": 0.0, "parting_Si16–H17_Å": 2.2, "bonded": "N to 1 Co; N to 1 Si; Si to 1 Co and 1 Si; H to 1 Co"}, "after": {"eV_against_the_top_on_the_structures_mesh": -0.03, "parting_Si16–H17_Å": 2.52, "bonded": "N to 1 Co; N to 1 Si; Si to 1 Co and 1 Si; H to 2 Co"}}, "at_the_top": {"bonds_to_the_slab_Å": {"N5–Co(s)": [1.95], "N11–Si(s)": [2.01], "Si16–Co(s)": [2.17], "Si16–Si(s)": [2.76], "H17–Co(s)": [1.53]}, "own_bonds_Å": {"C1–N5": 1.47, "N5–C6": 1.3, "C6–C7": 1.5, "C6–N11": 1.43, "N11–C12": 1.49, "N11–Si16": 1.93, "Si16–H18": 1.5, "Si16–H19": 1.51}, "bader_charge_e": -0.25, "bader_charges_e": {"C1": 0.3, "N5": -1.09, "C6": 0.93, "C7": 0.02, "N11": -1.46, "C12": 0.28, "Si16": 2.02}, "work_function_eV": {"clean": 4.79, "with_it": 3.56}, "d_band_centre_of_the_bonded_atoms_when_clean_eV": -1.05, "largest_move_of_a_slab_atom_Å": 0.16, "wavenumbers_cm-1": "406i 63 80 111 121 136 162 191 211 227 246 278 321 346 350 370 375 434 500 562 578 643 700 786 811 929 947 986 1008 1062 1074 1099 1116 1135 1232 1353 1378 1397 1411 1418 1422 1430 1443 1449 1572 1754 2047 2078 2926 2926 2945 2987 3003 3007 3012 3042 3048", "structure_Å": "C1 0.00 0.00 2.69; H2 0.97 0.39 3.04; H3 -0.67 -0.11 3.56; H4 -0.44 0.73 2.00; N5 0.19 -1.28 1.99; C6 0.57 -2.28 2.72; C7 0.78 -2.20 4.21; H8 1.40 -1.33 4.46; H9 -0.18 -2.08 4.74; H10 1.28 -3.10 4.59; N11 0.85 -3.54 2.09; C12 0.01 -4.64 2.64; H13 0.30 -5.58 2.15; H14 0.16 -4.74 3.73; H15 -1.05 -4.45 2.41; Si16 2.73 -3.98 2.10; H17 4.48 -4.45 0.85; H18 3.29 -2.72 2.71; H19 2.73 -4.99 3.23; Co(s) -0.04 -1.33 0.06; Si(s) 0.92 -3.44 0.09; Co(s) 3.19 -4.46 0.03"}}, "doubts": ["Some of these results are doubtful; see the notes after them."], "notes_on_the_results": {"doubts": ["On PET-MAD the molecule broke as it landed in 39 of 112 tries, so it probably also has a faster way to split than this one."]}, "run_times": ["a search for a fragment's poses with the learned potential PET-MAD (115 atoms): 1,694 s on 16 vCPUs (AMD EPYC).", "a search for a step's saddles with the learned potential PET-MAD (115 atoms): 1,419 s on 16 vCPUs (AMD EPYC).", "rev-vdW-DF2 search for a saddle and its ends in our DFT code, with the learned potential PET-MAD choosing the steps (115 atoms): 427 s on 16 vCPUs (AMD EPYC).", "rev-vdW-DF2 relaxation of a slab in our DFT code (96 atoms): 26 s on 16 vCPUs (AMD EPYC).", "rev-vdW-DF2 single point on a slab in our DFT code, with a search for lower electronic states, 3 runs (96 to 115 atoms): 18 to 503 s each on 16 vCPUs (AMD EPYC).", "r²SCAN+rVV10 single point on a slab in our DFT code, with a search for lower electronic states, 2 runs (96 to 115 atoms): 162 to 173 s each on 16 vCPUs (AMD EPYC).", "optB88-vdW single point on a slab in our DFT code, with a search for lower electronic states, 2 runs (96 to 115 atoms): 42 to 54 s each on 16 vCPUs (AMD EPYC).", "RPBE single point on a slab in our DFT code, with a search for lower electronic states, 2 runs (96 to 115 atoms): 36 to 50 s each on 16 vCPUs (AMD EPYC).", "searches for saddles and their ends with a learned potential, and not DFT (115 atoms): 9 s on one shared H100.", "rev-vdW-DF2 force constants of an adsorbate by finite differences in our DFT code, 4 runs (115 atoms): 1,028 to 1,773 s each on 16 vCPUs (Intel Xeon)."]}